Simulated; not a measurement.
{"fragment": "CH2CNC", "formula": "C3H2N", "face": "Co(0001)", "about": "Part of a network of reactions for the thermal atomic layer deposition of Co on itself. The slab was cut from the crystal at rev-vdW-DF2's lattice (a = 2.478, c = 4.003 Å), and is 6.0 Å thick, with its lowest 50% of atoms held. It's a magnet in rev-vdW-DF2, with up to 1.7 μB on an atom, and the learned potentials that proposed its structures take no spin. In rev-vdW-DF2's tests of this slab with Cl, CO and an adatom, a finer k-mesh than the energies' moved an energy of adsorption by up to 0.02 eV (1.2%), a wider cell (where the site was the same) by 0.01 eV (0.7%), and more held layers by 0.02 eV (0.9%), where the percentages are of those energies' mean size. r²SCAN+rVV10 makes the clean slab a stronger magnet than rev-vdW-DF2 does (1.80 μB an atom against 1.67), and can stand apart on it: counted from CH₄ and H₂, it puts a C atom 0.67 eV higher, against at most 0.13 on the pure metals without spin.", "method": "Plane-wave PAW DFT. rev-vdW-DF2 made the structures and vibrations, from starts that learned potentials proposed, and r²SCAN+rVV10, optB88-vdW and RPBE are single points on those structures. optB88-vdW is close kin to rev-vdW-DF2, so their agreement shows little, and RPBE has no dispersion, so it binds large fragments too weakly. A star marks what is adsorbed. Each fragment is alone in its cell on a clean face, where a film that grows is crowded and rough. Energies are electronic, with no zero-point energy unless they say so. The slab is Co64, with its lowest 32 atoms held, in a cell of 0.85 nm² by 22.5 Å, with a dipole correction. Its k-mesh is 2×2 shifted for structures and 3×3 shifted for energies, which are extrapolated from a Gaussian smearing of 0.2 eV. Each energy had a search for lower electronic states. rev-vdW-DF2's also tested for a magnet, and the other methods have spin only where it found one. Free molecules and solids were relaxed in rev-vdW-DF2 too, in cells and meshes of their own, and each method has one cutoff for them and the slab. Atoms count as bonded within 1.22 times the sum of their covalent radii plus 0.1 Å, and hollows of different stacking aren't told apart. Wavenumbers are with the slab held still, so by the reduced mass the stretch of a bond to one of its atoms is too low, by up to about half where that atom is much the lighter.", "search": "The learned potential PET-MAD relaxed 112 starts, which were made by docking it at random sites. It then tried 64 changes to the lowest. Another learned potential relaxed 144 more starts. DFT relaxed 4 of the proposed structures.", "known_errors": ["Against 9 binding energies of H, O and small molecules on Ru, Rh and Ir, derived from measurements, the mean absolute error was 0.33 eV (29% of the mean size) in rev-vdW-DF2, 0.49 (43%) in r²SCAN+rVV10, 0.33 (29%) in optB88-vdW and 0.29 (25%) in RPBE. In rev-vdW-DF2, all of them were too strong. RPBE's error is mostly that of NH₃ and two alkanes, which it binds too weakly or not at all. In rev-vdW-DF2, 7 differences between them of over 0.2 eV (0.61 on average) were 25% off, and 100% had the right sign. So rev-vdW-DF2 missed our pass mark (0.2 eV and 25%, with differences under 50% off and 85% right in sign). Trends between faces are barely tested. No measured case had a halogen, a precursor or a large ligand, or was on Mo or a compound.", "A random 75 early fragments were searched again, about three times as hard and from another seed. In rev-vdW-DF2 that found a state over 0.1 eV lower (3% of a mean formation energy) in 6 of them, by at most 0.8 eV. The larger ones among them had had about 50 to 65 starts on PET-MAD, where later ones have 112."], "first_starts_that_became_something_else_on_PET-MAD": {"CH2C* + CN*": 1, "CH2CCN*": 1}, "formation_energy_eV": {"reaction": "3 CH4(g) + NH3(g) → CH2CNC* + 6.5 H2(g)", "rev-vdW-DF2": 4.73, "r²SCAN+rVV10": 5.65, "optB88-vdW": 4.77, "RPBE": 6.28, "range": "1.55 eV, 29% of their mean size (0.92 eV without RPBE)", "signs": "agree"}, "in_rev-vdW-DF2": {"bonded": "C to 3 Co (×2); N to 1 Co; C to 1 Co", "bonds_to_the_slab_Å": {"C1–Co(s)": [1.86, 1.9, 1.95], "N2–Co(s)": [2.1], "C3–Co(s)": [1.93, 2.2, 2.25], "C4–Co(s)": [2.07]}, "own_bonds_Å": {"C1–N2": 1.32, "N2–C3": 1.41, "C3–C4": 1.43, "C4–H5": 1.09, "C4–H6": 1.1}, "bader_charge_e": -0.97, "bader_charges_e": {"C1": 0.09, "N2": -1.07, "C3": 0.08, "C4": -0.15, "H5": 0.04, "H6": 0.05}, "work_function_eV": {"clean": 5.21, "with_it": 5.15}, "d_band_centre_of_the_bonded_atoms_when_clean_eV": -1.39, "moment_of_the_cell_μB": {"clean": 106.89, "with_it": 104.08}, "largest_move_of_a_slab_atom_Å": 0.11, "wavenumbers_cm-1": "157 191 237 293 346 392 407 456 547 612 839 862 1017 1183 1248 1397 2977 3056", "poses_and_their_eV_above_it_on_the_structures_mesh": [["C to 3 Co (×2); N to 1 Co; C to 1 Co", 0.0], ["C to 3 Co (×2); N to 1 Co; C to 1 Co", 0.11], ["C to 3 Co (×2); N to 1 Co; C to 1 Co", 0.27], ["C to 3 Co; N to 1 Co; C to 2 Co (×2)", 0.29]], "structure_Å": "C1 0.00 0.00 1.23; N2 -0.31 1.04 1.97; C3 -1.36 1.88 1.56; C4 -1.48 3.20 2.12; H5 -2.48 3.56 2.38; H6 -0.69 3.54 2.79; Co(s) 1.29 -0.75 0.11; Co(s) 0.09 1.48 -0.04; Co(s) -1.23 -0.79 0.02; Co(s) -1.21 3.58 0.11; Co(s) -2.47 1.38 0.06"}, "run_times": ["a search for a fragment's poses with the learned potential PET-MAD (70 atoms): 541 s on 16 vCPUs (Intel Xeon).", "relaxations with a learned potential, and not DFT (70 atoms): 11 s on one shared H100.", "rev-vdW-DF2 relaxation of a slab, 5 runs (64 to 70 atoms): 82 to 688 s each on 16 vCPUs (AMD EPYC, Intel Xeon).", "rev-vdW-DF2 single point on a slab, with a search for lower electronic states, 3 runs (64 to 70 atoms): 138 to 294 s each on 16 vCPUs (AMD EPYC, Intel Xeon).", "r²SCAN+rVV10 single point on a slab, with a search for lower electronic states, 2 runs (64 to 70 atoms): 241 to 407 s each on 16 vCPUs (AMD EPYC).", "optB88-vdW single point on a slab, with a search for lower electronic states, 2 runs (64 to 70 atoms): 277 to 628 s each on 16 vCPUs (Intel Xeon).", "RPBE single point on a slab, with a search for lower electronic states, 2 runs (64 to 70 atoms): 124 to 231 s each on 16 vCPUs (AMD EPYC, Intel Xeon).", "rev-vdW-DF2 force constants of an adsorbate by finite differences in the DFT code (70 atoms): 1,306 s on 16 vCPUs (Intel Xeon)."]}